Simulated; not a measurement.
{"formula": "HoIrIn", "space_group": "P-62m", "property": "Mössbauer parameters", "of": {"nucleus": "193Ir"}, "method": {"name": "r²SCAN", "program": "our DFT code", "known_error": "These runs use's own PAW data, which differ from the ground state's."}, "notes": ["Spin–orbit coupling is left out, which can move the gradients at and beside Ir and In. In our tests it moved some heavy elements' by next to nothing, and Bi's in Bi₂Se₃ by over half.", "The remaining notes are on the crystal's structure and ground state.", "Ho is calculated as trivalent, with its 4f electrons held in the core, so their moment and levels are left out. Its PAW file is pslibrary's, regenerated with an added f projector that was set by agreement with VASP.", "The ground state's values with spin–orbit coupling are our DFT code's without it, plus the changes that VASP finds in r²SCAN, since our DFT code can't add it with our PAW files that hold 4f electrons in the core."], "structure": {"cell": {"a": 7.432, "c": 3.932}, "sites": [["Ho", "3f", 0.4057, 0, 0], ["Ir", "1a", 0, 0, 0], ["Ir", "2d", "1/3", "2/3", 0.5], ["In", "3g", 0.7432, 0, 0.5]], "relaxed_in": "r²SCAN", "starting_structure": "a calculated one from the Materials Project"}, "values": {"sites": {"Ir1": {"isomer_shift_mm_per_s": 0.55, "quadrupole_splitting_mm_per_s": 2.61, "Vzz_1e21_V_per_m2": 16.9, "asymmetry": 0, "Vzz_axis": "along c"}, "Ir2": {"isomer_shift_mm_per_s": 1.35, "quadrupole_splitting_mm_per_s": 4.05, "Vzz_1e21_V_per_m2": 26.3, "asymmetry": 0, "Vzz_axis": "along c"}}, "mean_isomer_shift_mm_per_s": 1.08}, "ground_state": {"method": "r²SCAN", "program": "our DFT code", "energy_above_hull_meV_per_atom": 0, "magnetic_order_without_4f_moments": "none"}, "notes_on_the_results": {"notes": ["The parameters are for atoms at rest. Velocities are for the γ ray of 73 keV. The splitting has the sign of eQVzz, for the ground level's tabulated quadrupole moment Q of +751 mb (Stone, IAEA, INDC(NDS)-0833, 2021). A site's number counts its element's sites in the structure's order.", "By Löwdin's projections in our DFT code, Ir1's d orbitals hold 8.22 electrons, and dxy + dx²−y² − (dxz + dyz)/2 − dz² is +0.05, with z along the axis of Vzz; Ir2's d orbitals hold 8.23 electrons, and dxy + dx²−y² − (dxz + dyz)/2 − dz² is −0.05, with z along the axis of Vzz. These counts move charge from anions to cations, so they compare only between sites with like neighbours, and to about 0.03 electron. A positive imbalance makes Vzz more positive, but uneven p orbitals, which aren't counted, often outweigh it.", "The isomer shift is against Ir metal, from the density at the nucleus by a straight line that is fitted to the measured shifts of 7 sites. So few sites make the known error itself unsure, and five of them are complex ions, which we calculated in salts of our own choice. Any hyperfine field from the 4f moments of Ho is left out."]}, "run_times": {"this_property": ["Our DFT code, r²SCAN single point with electric field gradients (9 atoms, 2,541 k-points): 2.9 min on 4 vCPUs (Intel Xeon).", "Our DFT code, r²SCAN single point with electric field gradients on a coarser k-mesh as a check (9 atoms, 1,296 k-points): 87 s on 4 vCPUs (Intel Xeon).", "Our DFT code, r²SCAN single point (9 atoms, 637 k-points): 36 s on 4 vCPUs (AMD EPYC).", "Together these used 20 vCPU-minutes."]}}